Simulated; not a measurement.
{"formula": "BiCu2GaSe4", "space_group": "I-42m", "property": "Pockels effect", "method": {"name": "r²SCAN perturbation theory for χ⁽²⁾, the Raman tensors and the Born charges, and r²SCAN+rVV10 finite displacements for the vibrations at Γ, in a clamped cell at 0 K and at low optical frequency", "program": "The DFT code, with our own scripts for combining those by Veithen, Gonze and Ghosez's formula", "known_error": "In our tests on three crystals whose gaps in r²SCAN are under 1.5 eV, CdSe's r was 0.9 times the measured one, GaAs's 1.4 times, and CuCl's had the wrong sign."}, "notes": ["r is in Voigt's notation, with x, y and z along a, b and c. Symmetry gives the entries that aren't listed, and all change sign in the inverted crystal.", "Each largest value is over all polarisations of the light and directions of the field. The field's sense, which isn't given, is the one that makes r positive, and its parts' signs follow that.", "A field E changes the refractive index n by −n³rE/2.", "Copper's filled 3d levels lie too high in r²SCAN, which often makes the gap far too narrow, so the electrons' response may be several times too large.", "If spin–orbit coupling, which this response leaves out, makes the real gap narrower than r²SCAN's is without it, the electrons' response is probably larger, and if it closes or inverts the gap these values don't hold.", "The tests that give the known error had no compound of Bi.", "The remaining notes are on the crystal's structure and ground state.", "The ground state's two gaps alone don't show whether spin–orbit coupling has inverted the bands.", "r²SCAN+rVV10 puts Cu's and Ag's filled d levels too high, so such a compound's gap is typically 0.6 to 1.1 eV too narrow, and can close.", "With spin–orbit coupling a gap in r²SCAN+rVV10 is usually too narrow, unless the bands are inverted, so it needn't be nearer the real one than the gap without."], "values": {"largest_r_pm_per_V": 2.27, "largest_n3r_pm_per_V": 76.8, "largest_n3r_over_the_permittivity_along_the_field_pm_per_V": 4.53, "of_the_largest_r": {"light_polarised": "at θ = 46° from z and φ = 45° from x", "field": "at θ = 80° from z and φ = 45° from x", "electrons_part_pm_per_V": 1.76, "ions_part_pm_per_V": 0.51, "clamped_permittivity_along_the_field": 17.4, "vibrations_that_give_most": [{"frequency_cm-1": 186, "part_pm_per_V": 0.61, "kinetic_energy": "53% on Se and 44% on Cu"}, {"frequency_cm-1": 30, "part_pm_per_V": -0.47, "kinetic_energy": "42% on Se, 29% on Cu and 29% on Bi"}, {"frequency_cm-1": 138, "part_pm_per_V": 0.32, "kinetic_energy": "42% on Se, 39% on Bi and 13% on Cu"}]}, "of_the_largest_n3r_over_the_permittivity": {"light_polarised": "at θ = 51° from z and φ = 45° from x", "field": "at θ = 59° from z and φ = 45° from x", "refractive_index": 3.247, "r_pm_per_V": 2.13, "electrons_part_pm_per_V": 1.84, "ions_part_pm_per_V": 0.29, "clamped_permittivity_along_the_field": 16.1, "vibrations_that_give_most": [{"frequency_cm-1": 186, "part_pm_per_V": 0.52, "kinetic_energy": "53% on Se and 44% on Cu"}, {"frequency_cm-1": 30, "part_pm_per_V": -0.41, "kinetic_energy": "42% on Se, 29% on Cu and 29% on Bi"}]}, "r_pm_per_V": {"r41": 2.23, "r63": 0.79}, "electrons_parts_pm_per_V": {"r41": 1.65, "r63": 1.45}, "ions_parts_pm_per_V": {"r41": 0.58, "r63": -0.66}, "refractive_indices_for_light_polarised": {"across c": 3.335, "along c": 3.126}}, "structure": {"cell": {"a": 5.908, "c": 11.109}, "sites": [["Bi", "2a", 0, 0, 0], ["Cu", "4d", 0, 0.5, 0.25], ["Ga", "2b", 0, 0, 0.5], ["Se", "8i", 0.2191, 0.2191, 0.3574]], "relaxed_in": "r²SCAN+rVV10", "starting_structure": "a calculated one from the Alexandria database"}, "ground_state": {"method": "r²SCAN+rVV10", "program": "dft", "energy_above_hull_meV_per_atom": 89, "magnetic_order": "none"}, "notes_on_the_results": {"notes": ["The electrons' response keeps r²SCAN's own gap, which is about 0.5 eV on its k-mesh, though a mesh can miss the band edges. The cell is clamped, as above its acoustic resonances, so the part that a piezoelectric strain adds is left out.", "The product n³r is largest for about the same light and field as r."]}, "run_times": {"this_property": ["r²SCAN DFPT Raman tensors and χ⁽²⁾ with their ground state (8 atoms, 4×4×4 k-mesh, 7×7×7 k-mesh for the density and further k-points of its own for the field's response): 3.6 min on 16 vCPUs (Intel Xeon).", "r²SCAN+rVV10 finite-difference Γ-point phonons with their ground state (8 atoms, 147 k-points): 31 s on 16 vCPUs (AMD EPYC).", "r²SCAN DFPT permittivity and Born charges with their ground state (8 atoms, 147 k-points, further k-points of its own for the field's response): 32 s on 16 vCPUs (Intel Xeon).", "Together these used 75 vCPU-minutes."]}}